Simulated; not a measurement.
{"what": "The passage of one Ru atom through monolayer 1H-WSe₂ with one Se vacancy in the upper face.", "series": ["Metals through monolayer 1H-WSe₂ with one Se vacancy in the upper face (the metal changes)", "Ru through openings in monolayer 1H-WSe₂ (the opening changes)", "Ru through sheets with one chalcogen vacancy in the upper face (the sheet changes)"], "method": "Plane-wave PAW DFT in our DFT code, with a smooth cutoff about 450 eV, Gaussian smearing of 0.01 eV, a dipole correction and a search for lower electronic states at each minimum and top. Structures, and every value that names no other method, are from r²SCAN+rVV10 on Γ alone, at its own lattice constant. The values of HSE06+rVV10, rev-vdW-DF2, RPBE are single points at those structures, and not their own minima or saddles. HSE06's rVV10 has our DFT code's own fitted damping. RPBE has no dispersion. Each value under energies includes the change that r²SCAN+rVV10 gave on a Γ-centred 3×3 k-mesh. The periodic cell is neutral, with one guest, and the sheet free-standing, with no substrate, metal film or field. Energies are static, with no zero-point or thermal terms, and with collinear spin and no spin–orbit coupling.", "search": "The learned potential PET-MAD-S 1.6 proposed the structures: it dropped the atom on up to ten spots of each face (or of one, where they're alike) and put it at 16 random places in the sheet, all within 2.5 Å of the defect's middle, and relaxed 14 ways through, of which 2 had their minima relaxed in DFT. The minima and tops given here were then relaxed in r²SCAN+rVV10, with every atom free and the cell fixed, the tops by a climbing elastic band. The atom was also dropped into the widest channel in r²SCAN+rVV10 itself. The path is the lowest over all those hops, which may be joined through copies by symmetry. Hops that looked far lower than the highest weren't climbed. No path was tried on which the atom stays behind in place of one of the sheet's, so a lower route may exist.", "lab_check": "The barriers are unchecked, as we found no measured one for a metal's passage through a known opening. Against related measurements, mostly on supported sheets or bulk crystals, r²SCAN+rVV10 missed two of our marks. Taking a top under the free atom's energy plus 0.3 eV as passable, it gave 4 of 5 reported outcomes (3 of them inferred with DFT's help), but not the only one that was blocked, Au at bilayer silica. For K on graphene it gave a binding 46% (0.46 eV) stronger, and a height just over 7% lower, than those on graphite, against marks of 25% and 7%. It met our marks on 6 bond lengths in graphene's holes (1.2% off on average; 4 are EXAFS fits of N-doped carbon powders) and on adatoms' sites and magnetism (5 of 6 right, but not Co's site).", "known_errors": "The search can miss a lower path or minimum. A second one, with other random starts and twice the effort, moved 5 of 58 random cases' barriers by over 0.1 eV: one down by 0.4 eV (53%), and four up by 8 to 14%. Another learned potential led DFT to a barrier over 0.1 eV lower in 2 of 27 (by 4 to 5%), and to such a deeper minimum in 1 of 28 (by 7% of its binding). Cells about twice as large moved 10 barriers by 0.05 eV on average (1.5% of their mean, but 45% of the smallest), and their binding energies by up to 7%, though the cases that depend most on the k-mesh weren't among them. In 4 cases VASP, on the same structures, differed by up to 0.02 eV in the barrier (at most 8%) and up to 0.13 eV in the binding energy (29% of that one).", "definitions": "A minimum counts if the guest has pulled none of the sheet's atoms from its place and lies within 3.3 Å of the defect's axis, or else only where no other was found. A landing is the lowest such one that an atom dropped from that side relaxed into, which can lie within the sheet, or at which the proposed paths stopped at over 2.2 Å from the middle on that side, if the way from there has the same top. A barrier is the path's top over that landing, so it leaves out the energy to get away again afterwards. The binding energy is the free atom's and the empty sheet's, less that of the deepest minimum that counts, which needn't lie on the path. A height is over the sheet's middle plane, as that lies about the atom. The solid metal is hcp Ru.", "empty_sheet": {"cell": "W27Se53", "unstrained_lattice_constant_A": 3.299, "faces_are_alike": false, "widest_straight_channel_radius_to_the_nuclei_A": 1.81, "cell_moment_muB": {"r²SCAN+rVV10": 0.0, "HSE06+rVV10": 0.0, "rev-vdW-DF2": 0.0, "RPBE": 0.0}, "highest_filled_and_lowest_empty_level_from_the_upper_vacuum_eV": {"r²SCAN+rVV10": [-5.37, -4.03], "HSE06+rVV10": [-5.6, -3.85]}, "about": "This is the lowest form that was found from starts near the plain cut. One whose atoms have hopped to other sites could be lower.", "largest_move_as_the_opening_relaxed_A": 0.21}, "free_atom_moment_muB": {"r²SCAN+rVV10": 4.0, "HSE06+rVV10": 4.0, "rev-vdW-DF2": 4.0, "RPBE": 4.0}, "outcome": "On the way from below the atom meets a trap, out of which it has to climb about 2.0 eV in r²SCAN+rVV10, more than the barrier from that side. In r²SCAN+rVV10 the cell's moment is 2 μB at the upper landing and 0 at the top, so the barrier assumes that the spin changes freely on the way.", "energies": {"barrier_from_above_eV": {"r²SCAN+rVV10": 3.71, "HSE06+rVV10": 4.1, "rev-vdW-DF2": 3.2, "RPBE": 3.4}, "barrier_from_below_eV": {"r²SCAN+rVV10": 0.95, "HSE06+rVV10": 1.27, "rev-vdW-DF2": 0.63, "RPBE": 1.0}, "binding_energy_eV": {"r²SCAN+rVV10": 4.98, "HSE06+rVV10": 4.79, "rev-vdW-DF2": 5.12, "RPBE": 4.06}, "top_over_the_free_atom_eV": {"r²SCAN+rVV10": -1.27, "HSE06+rVV10": -0.69, "rev-vdW-DF2": -1.92, "RPBE": -0.65}, "deepest_minimum_over_the_solid_metal_eV": {"r²SCAN+rVV10": 1.69}, "top_over_the_solid_metal_eV": {"r²SCAN+rVV10": 5.4}, "deepest_minimum_over_an_adatom_on_the_perfect_sheet_eV": {"r²SCAN+rVV10": -2.8, "HSE06+rVV10": -2.84, "rev-vdW-DF2": -2.61, "RPBE": -2.45}, "top_over_an_adatom_on_the_perfect_sheet_eV": {"r²SCAN+rVV10": 0.91, "HSE06+rVV10": 1.25, "rev-vdW-DF2": 0.59, "RPBE": 0.95}}, "agreement": {"barrier_from_above": "The 4 functionals span 0.90 eV (24% of r²SCAN+rVV10's value), and agree on the sign.", "binding_energy": "The 4 functionals span 1.06 eV (21% of r²SCAN+rVV10's value), and agree on the sign.", "top_over_the_free_atom": "The 4 functionals span 1.27 eV (100% of r²SCAN+rVV10's value), and agree on the sign."}, "rates": {"about": "log₁₀ of the passages a second of an atom at the upper landing, by Arrhenius's law with an assumed, and not calculated, attempt frequency of 10¹³ per second. It leaves out getting away on the far side, and the atom's leaving by easier ways.", "at_100_C": {"r²SCAN+rVV10": -37.1, "HSE06+rVV10": -42.4, "rev-vdW-DF2": -30.2, "RPBE": -32.9, "spread_in_decades": 12.2}, "at_400_C": {"r²SCAN+rVV10": -14.8, "HSE06+rVV10": -17.7, "rev-vdW-DF2": -11.0, "RPBE": -12.5, "spread_in_decades": 6.7}}, "landing_from_above": {"height_A": 1.89, "nearest_neighbours_A": {"W": [2.61, 2.61, 2.64]}, "guest_hirshfeld_moment_muB": 1.77, "guest_bader_charge_e": -0.05, "largest_move_of_a_sheet_atom_A": 0.08, "cell_moment_muB": {"r²SCAN+rVV10": 2.0, "HSE06+rVV10": 2.0, "rev-vdW-DF2": 2.0, "RPBE": 2.0}, "highest_filled_and_lowest_empty_level_from_the_upper_vacuum_eV": {"r²SCAN+rVV10": [-4.77, -3.85], "HSE06+rVV10": [-5.29, -3.48]}}, "landing_from_below": {"height_A": -2.75, "nearest_neighbours_A": {"Se": [2.35, 2.35, 2.38], "W": [2.7]}, "guest_hirshfeld_moment_muB": 1.42, "guest_bader_charge_e": 0.2, "largest_move_of_a_sheet_atom_A": 0.27, "cell_moment_muB": {"r²SCAN+rVV10": 2.0, "HSE06+rVV10": 2.0, "rev-vdW-DF2": 2.0, "RPBE": 2.0}, "highest_filled_and_lowest_empty_level_from_the_upper_vacuum_eV": {"r²SCAN+rVV10": [-5.16, -4.39], "HSE06+rVV10": [-5.37, -4.14]}}, "top_of_the_path": {"height_A": -0.79, "nearest_neighbours_A": {"W": [2.25, 2.55, 2.9, 3.11], "Se": [2.38, 2.42]}, "guest_hirshfeld_moment_muB": 0.0, "guest_bader_charge_e": -0.14, "sheet_bonds_opened": ["Se–W from 2.50 to 4.39 Å"], "largest_move_of_a_sheet_atom_A": 1.19, "cell_moment_muB": {"r²SCAN+rVV10": 0.0, "HSE06+rVV10": 0.0, "rev-vdW-DF2": 0.0, "RPBE": 0.0}, "highest_filled_and_lowest_empty_level_from_the_upper_vacuum_eV": {"r²SCAN+rVV10": [-5.09, -4.64], "HSE06+rVV10": [-5.33, -4.56]}, "energy_of_bending_the_sheet_alone_eV": 5.96}, "path": {"about": "From above to below, in r²SCAN+rVV10, without the finer mesh. Energies count from the landing from above, and the images' include the smearing's entropy.", "steps": [{"minimum_eV": 0.0, "height_A": 1.89, "nearest_neighbours_A": {"W": [2.61, 2.61, 2.64]}}, {"hop": "climbed", "top_eV": 3.65, "images_height_A": [1.89, 1.31, 0.38, -0.31, -0.79, -0.68, -0.09, 0.51, 0.77], "images_eV": [0.0, 0.28, 2.52, 2.98, 3.65, 3.3, 2.84, 1.92, 1.91], "images_cell_moment_muB": [2.0, 0.0, 0.0, 0.0, 0.0, 0.0, 0.0, 0.0, 2.0]}, {"minimum_eV": 1.91, "height_A": 0.77, "nearest_neighbours_A": {"Se": [2.41, 2.8, 2.8], "W": [2.56, 2.61, 2.61]}}, {"hop": "climbed", "top_eV": 3.65, "images_height_A": [0.77, 0.66, 0.32, -0.53, -0.79, -0.68, -1.29, -1.54, -1.17], "images_eV": [1.91, 1.75, 2.49, 3.24, 3.65, 3.3, 2.86, 2.8, 1.98], "images_cell_moment_muB": [2.0, 0.0, 0.0, 0.0, 0.0, 0.0, 0.0, 0.0, 0.0], "its_dips_relaxed": [{"minimum_eV": 1.7, "height_A": 0.64, "nearest_neighbours_A": {"W": [2.35, 2.69, 2.69], "Se": [2.39, 2.71, 2.71]}}]}, {"minimum_eV": 1.98, "height_A": -1.17, "nearest_neighbours_A": {"W": [2.18, 2.88, 2.88], "Se": [2.34, 2.34, 2.7]}}, {"hop": "climbed", "top_eV": 3.12, "images_height_A": [-1.17, -1.41, -1.78, -2.24, -2.75], "images_eV": [1.98, 2.15, 2.53, 3.12, 2.76], "images_cell_moment_muB": [0.0, 0.0, 0.0, 2.0, 2.0]}, {"minimum_eV": 2.76, "height_A": -2.75, "nearest_neighbours_A": {"Se": [2.35, 2.35, 2.38], "W": [2.7]}}], "crosses_this_far_from_the_axis_A": 1.2}, "structures": {"about": "Cartesian positions in Å, from r²SCAN+rVV10, of the guest and of 24 of the sheet's atoms about its way.", "cell": [[14.846, 8.572, 0.0], [-14.846, 8.572, 0.0], [0.0, 0.0, 17.0]], "empty": ["W 3.27 -1.89 -0.04", "W 1.53 0.88 -0.10", "Se 3.18 0.00 1.62", "Se 3.28 0.02 -1.70", "Se -4.93 2.85 1.68", "W -1.53 0.88 -0.10", "Se 0.00 0.00 -1.87", "W -3.29 3.78 0.00", "Se -1.59 2.75 1.62", "Se -1.66 2.83 -1.70", "W 0.00 3.77 -0.04", "Se 1.59 2.75 1.62", "Se 1.66 2.83 -1.70", "Se 0.00 5.66 1.66", "W 3.29 3.78 0.00", "W -3.27 -1.89 -0.04", "Se -1.59 -2.75 1.62", "Se -1.62 -2.85 -1.70", "W 0.00 -1.77 -0.10", "Se 1.59 -2.75 1.62", "Se 1.62 -2.85 -1.70", "W -4.92 0.96 0.00", "Se -3.18 0.00 1.62", "Se -3.28 0.02 -1.70"], "landing_from_above": ["Ru 0.00 0.03 1.78", "W 3.29 -1.90 -0.03", "W 1.59 0.92 -0.09", "Se 3.22 -0.01 1.63", "Se 3.31 0.00 -1.70", "Se -4.93 2.85 1.67", "W -1.59 0.92 -0.09", "Se 0.00 0.00 -1.81", "W -3.29 3.79 0.00", "Se -1.59 2.78 1.63", "Se -1.66 2.87 -1.71", "W 0.00 3.81 -0.03", "Se 1.59 2.78 1.63", "Se 1.66 2.87 -1.71", "Se 0.00 5.69 1.66", "W 3.29 3.79 0.00", "W -3.29 -1.90 -0.03", "Se -1.61 -2.78 1.64", "Se -1.65 -2.86 -1.70", "W 0.00 -1.84 -0.08", "Se 1.61 -2.78 1.64", "Se 1.65 -2.86 -1.70", "W -4.94 0.95 0.00", "Se -3.22 -0.01 1.63", "Se -3.31 0.00 -1.70"], "landing_from_below": ["Ru -1.73 1.00 -2.97", "W 3.27 -1.89 -0.02", "W 1.53 0.90 -0.12", "Se 3.16 0.01 1.62", "Se 3.31 0.03 -1.69", "Se -4.92 2.84 1.66", "W -1.53 0.88 -0.28", "Se 0.15 -0.09 -2.00", "W -3.32 3.79 -0.03", "Se -1.59 2.70 1.50", "Se -1.65 3.07 -1.84", "W 0.04 3.79 -0.07", "Se 1.58 2.75 1.61", "Se 1.69 2.84 -1.72", "Se 0.00 5.65 1.66", "W 3.29 3.79 0.01", "W -3.26 -1.93 -0.07", "Se -1.59 -2.75 1.61", "Se -1.62 -2.88 -1.72", "W -0.02 -1.78 -0.12", "Se 1.57 -2.74 1.62", "Se 1.63 -2.88 -1.69", "W -4.94 0.98 -0.03", "Se -3.13 0.03 1.49", "Se -3.48 -0.10 -1.84"], "top_of_the_path": ["Ru -0.64 1.14 -0.82", "W 3.38 -1.95 -0.15", "W 1.81 0.64 -0.30", "Se 3.29 -0.08 1.55", "Se 3.53 -0.07 -1.89", "Se -4.99 2.85 1.75", "W -2.40 1.35 0.56", "Se 0.40 -0.37 -2.34", "W -3.33 3.93 0.12", "Se -1.62 3.18 1.93", "Se -1.74 3.10 -1.71", "W -0.05 3.86 -0.02", "Se 1.57 2.57 1.47", "Se 1.61 2.79 -1.75", "Se 0.03 5.74 1.68", "W 3.26 3.74 -0.05", "W -3.32 -1.88 0.05", "Se -1.46 -2.68 1.53", "Se -1.65 -2.80 -1.69", "W 0.23 -1.80 -0.29", "Se 1.68 -2.75 1.53", "Se 1.77 -3.01 -1.81", "W -5.09 0.85 0.12", "Se -3.45 -0.23 2.03", "Se -3.28 0.09 -1.52"]}, "run_times": ["relaxation with r²SCAN+rVV10 in our DFT code (3 atoms): 8 s on 8 vCPUs (AMD EPYC).", "starting structures, relaxed by the learned potential PET-MAD-S 1.6 (80 atoms): 46 s on 4 vCPUs (AMD EPYC).", "r²SCAN+rVV10 relaxations in our DFT code, with searches for lower electronic states, 27 runs (80 to 81 atoms): 137 to 1,002 s each on 16 vCPUs (AMD EPYC, Intel Xeon).", "a search for resting places and paths, by the learned potential PET-MAD-S 1.6 (81 atoms): 1,449 s on 8 vCPUs (AMD EPYC).", "r²SCAN+rVV10 climbing elastic band in our DFT code, with a search for lower electronic states at its top, 7 runs (81 atoms): 581 to 2,830 s each on 16 vCPUs (AMD EPYC).", "single points in our DFT code, with searches for lower electronic states, by r²SCAN+rVV10, rev-vdW-DF2, RPBE, 5 runs (1 to 81 atoms): 30 to 1,625 s each on 16 vCPUs (AMD EPYC, Intel Xeon).", "HSE06+rVV10 single point in our DFT code, started from r²SCAN+rVV10's, with searches for lower electronic states, 4 runs (1 to 81 atoms): 26 to 72 s each on one H200.", "single points in our DFT code, with searches for lower electronic states, by r²SCAN+rVV10 (80 atoms): 426 s on 16 vCPUs (AMD EPYC).", "HSE06+rVV10 single point in our DFT code, started from r²SCAN+rVV10's, with searches for lower electronic states (80 atoms): 42 s on one H100.", "r²SCAN+rVV10 relaxation of the solid metal in our DFT code (2 atoms): 10 s on 8 vCPUs (AMD EPYC)."]}